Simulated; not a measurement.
{"formula": "Cs2Rb3ReO6", "space_group": "C2/m", "property": "Bader charges", "method": {"name": "r²SCAN, with Bader's analysis of the density", "program": "our DFT code", "known_error": "In our tests on over 100 crystals, our DFT code's and VASP's mean charges of an element differed by 0.01 e in the median, and by about 0.3 e at most, in perchlorates, where our DFT code's match a calculation with all the electrons."}, "notes": ["A Bader charge is not an oxidation state: in a salt it's usually smaller, and in an alloy it also counts how the atoms share the space.", "Our own script averages the atoms' charges, and gives any maximum of the density on a bond between two like atoms of a non-metal or metalloid to those atoms.", "The values leave out spin–orbit coupling.", "The remaining notes are on the crystal's structure and ground state.", "The gap in r²SCAN is typically 20 to 30% too narrow, by our tests."], "structure": {"cell": {"a": 6.651, "b": 11.599, "c": 6.648, "beta": 111.13}, "sites": [["Cs", "4g", 0, 0.3297, 0], ["Rb", "2a", 0, 0, 0], ["Rb", "4h", 0, 0.1666, 0.5], ["Re", "2d", 0, 0.5, 0.5], ["O", "4i", 0.3296, 0, 0.6767], ["O", "8j", 0.1802, 0.3846, 0.6776]], "relaxed_in": "r²SCAN", "starting_structure": "a calculated one from the Open Quantum Materials Database"}, "values": {"mean_charges_e": {"Cs": 0.83, "Rb": 0.84, "Re": 3.07, "O": -1.21}, "mean_basin_volumes_Å3": {"Cs": 32.3, "Rb": 24.7, "Re": 8.9, "O": 15.3}}, "ground_state": {"method": "r²SCAN", "program": "our DFT code", "energy_above_hull_meV_per_atom": 0, "magnetic_order": "none"}, "run_times": {"this_property": ["Our DFT code, r²SCAN single point with Bader charges (12 atoms, 180 k-points): 33 s on 4 vCPUs (Intel Xeon)."]}}